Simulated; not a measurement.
{"formula": "In3AlP4", "space_group": "P-43m", "property": "Seebeck coefficient against doping and temperature", "of": {"carriers": "holes"}, "method": {"name": "Boltzmann equation at a constant relaxation time, on r²SCAN's bands with spin–orbit coupling", "program": "The DFT code and BoltzTraP2 26.3.1"}, "notes": ["BoltzTraP2 interpolated the bands from 129 k-points that symmetry leaves distinct, and misses further points near the edges by about 2 meV.", "Each mass is that of one parabolic band with as many holes and the same conductivity or Seebeck coefficient.", "While one sign of carrier conducts, the coefficient depends on how the relaxation time changes with energy, and not on its length. The second set of values has scattering in proportion to the density of states, which in doped crystals missed measurements by more, nearly always falling short, and sometimes had the wrong sign.", "Doping only moves the Fermi level in the static crystal's bands, which is crude at 10²¹ per cm³. Phonon drag and polarons are left out, and whether the crystal can be so doped or so heated isn't calculated.", "The remaining notes are on the crystal's structure and ground state.", "The gap in r²SCAN is typically 20 to 30% too narrow, by our tests."], "caution": "Some of these results are doubtful; see the notes after them.", "structure": {"cell": {"a": 5.793}, "sites": [["In", "3c", 0, 0.5, 0.5], ["Al", "1a", 0, 0, 0], ["P", "4e", 0.2386, 0.2386, 0.2386]], "relaxed_in": "r²SCAN", "starting_structure": "a calculated one from the Alexandria database"}, "values": {"net_doping_per_cm3": [1e+18, 1e+19, 1e+20, 1e+21], "seebeck_coefficient_microvolt_per_K": {"300 K": [569, 373, 191, 58], "600 K": [669, 472, 277, 107], "900 K": [722, 524, 328, 145]}, "seebeck_coefficient_with_scattering_by_density_of_states_microvolt_per_K": {"300 K": [492, 299, 136, 39], "600 K": [608, 411, 224, 74], "900 K": [666, 469, 275, 103]}, "conductivity_over_relaxation_time_1e18_per_ohm_m_s": {"300 K": [0.04, 0.4, 4.1, 44], "600 K": [0.042, 0.42, 4.2, 43], "900 K": [0.042, 0.42, 4.2, 42]}, "undoped_seebeck_coefficient_microvolt_per_K": {"900 K": -440}, "undoped_seebeck_coefficient_with_scattering_by_density_of_states_microvolt_per_K": {"900 K": -891}, "undoped_conductivity_over_relaxation_time_1e18_per_ohm_m_s": {"900 K": 0.0002}, "undoped_carriers_of_each_sign_per_cm3": {"900 K": 1200000000000000.0}, "fermi_level_below_the_valence_band_top_eV": {"300 K": [-0.1, -0.04, 0.04, 0.2], "600 K": [-0.26, -0.14, -0.01, 0.19], "900 K": [-0.44, -0.26, -0.08, 0.17]}, "conductivity_mass_in_electron_masses": {"300 K": [0.71, 0.7, 0.69, 0.65], "600 K": [0.68, 0.68, 0.67, 0.65], "900 K": [0.67, 0.67, 0.67, 0.67]}, "seebeck_mass_in_electron_masses": {"300 K": [1.8, 1.8, 1.9, 2.0], "600 K": [2.0, 2.0, 2.0, 2.0], "900 K": [2.0, 2.0, 2.0, 1.9]}, "highest_power_factor_over_relaxation_time_1e10_W_per_m_K2_s": {"300 K": 18, "600 K": 51, "900 K": 89}, "doping_at_that_power_factor_per_cm3": {"300 K": 4e+20, "600 K": 7e+20, "900 K": 1e+21}, "seebeck_coefficient_at_that_power_factor_microvolt_per_K": {"300 K": 110, "600 K": 134, "900 K": 145}, "gap_of_these_bands_eV": 1.66}, "ground_state": {"method": "r²SCAN", "program": "dft", "energy_above_hull_meV_per_atom": 9, "magnetic_order": "none"}, "notes_on_the_results": {"notes": ["The bands have a gap of 1.66 eV, against a gap of 1.69 eV without spin–orbit coupling.", "Within 0.3 eV of their top, the valence bands have maxima at Γ (one valley, shared by 2 bands) and at Γ (one valley, 0.09 eV lower).", "The undoped values hang on the gap, and the coefficient above all on the assumption that electrons and holes have the same relaxation time. At 900 K they hold only for a perfect crystal, since a real one's defects can outnumber so few carriers. At 900 K the coefficient can be tens of μV/K off, since the sums count no state over 18 kT from the Fermi level. At 300 and 600 K the gap is too wide for the sums to give them.", "The highest power factor is sought among the dopings of 10¹⁷ to 10²¹ per cm³ that give the coefficient the carriers' own sign, and leave the Fermi level within 0.5 eV of the gap. At 900 K it is still rising at one of those limits."], "on_the_method": {"known_error": "In our only tests with gaps over 1 eV in r²SCAN, on three oxides and TiCoSb, whose gaps reach 2.2 eV, it fell short of all 14 measured coefficients, typically by a third."}}, "run_times": {"this_property": ["r²SCAN+SOC single point with band energies, 2 runs (8 atoms, 54 k-points): 12 s (bands at 2 k-points) and 19 s (bands at 19 k-points) on 4 vCPUs (AMD EPYC).", "r²SCAN+SOC single point with band energies, 2 runs (8 atoms, 54 k-points): 13 s (bands at 59 k-points) and 16 s (bands at 77 k-points) on 16 vCPUs (AMD EPYC).", "BoltzTraP2, band interpolation and Boltzmann transport (8 atoms, 22 bands, 129 irreducible k-points): 15 s on 4 vCPUs (AMD EPYC).", "BoltzTraP2, band interpolation and search for valleys (8 atoms, 22 bands, 129 irreducible k-points): 12 s on 4 vCPUs (AMD EPYC).", "Together these used 12 vCPU-minutes."]}}